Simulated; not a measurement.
{"formula": "BiTeI", "space_group": "P3m1", "property": "the band gap in LAK, TASK, mTASK or HLE17, semilocal stand-ins for a hybrid", "method": {"name": "a meta-GGA made for gaps, starting from the crystal as relaxed in r²SCAN+rVV10", "program": "VASP 6.6.1", "settings": {"functional": "TASK"}, "run_in": "TASK", "in_general": "Each meta-GGA is self-consistent on the ground state's structure and magnetic order, without spin–orbit coupling. In our tests against measured gaps, mean errors for s–p semiconductors and wide-gap insulators were: TASK +0.1 and −0.5 eV, mTASK +0.4 and +0.5, LAK −0.2 and −2.4, HLE17 −0.3 and −1.7, and r²SCAN −0.6 and −2.5. All were low for oxides with empty d shells, and TASK averaged −0.7 in oxides and fluorides. VASP gives the levels, and our own scripts find the band edges. Any check in GPAW calls Libxc through a wrapper of our own for LAK and HLE17, and makes some of its PAW files afresh.", "caveats": ["With Tl, Pb or Bi, TASK's gaps lay 0.9 eV over the measured ones on average in our 15 tests, partly for want of spin–orbit coupling.", "It is sometimes given in P3, a subgroup of this structure's P3m1."]}, "notes": ["With Tl, Pb or Bi, TASK's gaps lay 0.9 eV over the measured ones on average in our 15 tests, partly for want of spin–orbit coupling."], "values": {"band_gap_in_TASK_in_eV": 2.03, "excess_of_the_least_direct_gap_over_the_band_gap_in_TASK_in_eV": 0.01}, "structure": {"cell": {"a": 4.357, "c": 7.012}, "sites": [["Bi", "1a", 0, 0, 0], ["Te", "1b", "1/3", "2/3", 0.2426], ["I", "1c", "2/3", "1/3", 0.7005]], "relaxed_in": "r²SCAN+rVV10", "starting_structure": "a calculated one from the Materials Project"}, "notes_on_the_results": {"notes": ["Band gap in TASK, by VASP, on the structure that r²SCAN+rVV10 gave: 2.03 eV, indirect, from a point near k = (0.02, 0.02, 0.5) to A. At their nearest, the two edges' k-points lie 0.06 Å⁻¹ apart. The least direct gap is 2.04 eV, at A. Here k is in the reciprocal axes of the conventional cell.", "Band gap in r²SCAN+rVV10 itself, by our DFT code in the ground state: 1.47 eV, indirect, from a point near k = (0.04, 0.02, 0.49) to A."]}, "run_times": {"this_calculation": ["VASP, TASK ground state and band-edge search (3 atoms, 108 k-points): 70 s on 16 vCPUs (AMD EPYC)."]}}